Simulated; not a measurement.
{"formula": "Mn2TeSe3", "space_group": "P-3m1", "property": "relaxed structure and formation energy", "method": {"name": "r²SCAN+rVV10", "program": "dft", "known_error": "On layered crystals in our tests, it missed measured formation enthalpies by 0.08 eV per atom and volumes by 1.9% on average. Its competing phases and elements may have used any of our builds. Put on one zero, their energies agreed within 0.13 meV per atom in nine of ten, but about one magnetic run in fifty ended in another state."}, "notes": ["A learned potential took the relaxation's first steps, and DFT finished it. No distortion of lower symmetry was looked for, except any that an order of spins or orbitals brings, so the crystal may be unstable against one.", "The values with spin–orbit coupling rest on a further run, with no atom moved and the spins started along c. All the others leave it out.", "The hull is built from a list of measured and predicted phases of these elements, in the same method. Most of those were relaxed by a learned potential and then loosely by DFT, which in a few left the potential's cell as it was.", "In our tests the cohesive energies of 22 transition metals missed by 0.4 eV per atom on average, and a compound carries its elements' errors in proportion.", "The states at the Fermi level are averaged over about 0.1 eV.", "A label such as Mn1 counts that element's sites, in the structure's order.", "Our list of phases has no other structure of this formula, so none was compared.", "Without a U, r²SCAN+rVV10 can turn an insulating sulfide or selenide with moments into a metal, as r²SCAN did GaV₄S₈ in our tests, though most such metals had no gap in HSE06 either.", "r²SCAN+rVV10 can give a metal moments that are too large, or that the real one lacks, and can choose the wrong order.", "r²SCAN's large moments on Mn made several metals' volumes over 5% too large in our tests."], "caution": "Some of these results are doubtful; see the notes after them.", "values": {"formation_energy_eV_per_atom": -0.609, "energy_above_hull_meV_per_atom": 44, "cohesive_energy_eV_per_atom": 3.53, "band_gap_eV": 0.0, "states_at_fermi_level_per_eV_per_atom": 0.35, "unenhanced_sommerfeld_coefficient_mJ_per_K2_per_mol_of_atoms": 0.83, "density_g_per_cm3": 5.92, "volume_Å3_per_atom": 22.18, "magnetic_order": "ferromagnetic", "kind_of_order_is_decided_in_this_method": true, "net_moment_μB_per_formula_unit": 6.14, "formation_energy_with_spin_orbit_eV_per_atom": -0.611, "band_gap_with_spin_orbit_eV": 0.0, "states_at_fermi_level_with_spin_orbit_per_eV_per_atom": 0.34, "dimensions_of_bonding": 2, "is_polar": false, "nearest_neighbours_Å": {"Mn–Se": 2.49, "Mn–Te": 2.7}, "neighbours": {"Mn1": "6 Se at 2.52 Å [MnSe₆ octahedron, angles 86 to 94°]", "Mn2": "4 Se at 2.49 Å and 2 Te at 2.70 Å [MnSe₄Te₂ octahedron]", "Te": "3 Mn at 2.70 Å", "Se": "3 Mn (2 at 2.49 and 1 at 2.52 Å)"}, "shortest_distances_of_other_pairs_Å": {"Mn–Mn": 3.65}, "lowest_mixture_of_other_formulas": [{"formula": "MnSe2", "space_group": "P-3m1", "share_of_atoms": 0.5, "formation_energy_eV_per_atom": -0.685, "structure_is_by_analogy": true}, {"formula": "MnSe", "space_group": "P6_3/mmc", "share_of_atoms": 0.333, "formation_energy_eV_per_atom": -0.93, "structure_is_from": "the Materials Project"}, {"formula": "Te", "share_of_atoms": 0.167}], "energy_above_that_mixture_meV_per_atom": 44}, "structure": {"cell": {"a": 7.3, "c": 5.769}, "sites": [["Mn", "1a", 0, 0, 0], ["Mn", "3e", 0.5, 0, 0], ["Te", "2d", "1/3", "2/3", 0.2927], ["Se", "6i", 0.1688, 0.8312, 0.7673]], "relaxed_in": "r²SCAN+rVV10", "before_relaxation": {"source": "a calculated one from the Alexandria database", "space_group": "P-3m1", "cell": {"a": 7.089, "c": 6.743}, "sites": [["Mn", "1a", 0, 0, 0], ["Mn", "3e", 0.5, 0, 0], ["Te", "2d", "1/3", "2/3", 0.2539], ["Se", "6i", 0.1671, 0.8329, 0.7927]]}}, "notes_on_the_results": {"notes": ["The crystal's relaxation moved far from the starting structure.", "Through its 6 Se, Mn1 shares edges with 6 Mn. Through its 2 Te and 4 Se, Mn2 shares edges with 6 Mn.", "The strongest bonds, judged by their lengths, form layers, and the shortest contact between those is Te–Se at 3.44 Å.", "The formation energy is relative to antiferromagnetic δ-Mn (lower in r²SCAN+rVV10 than its usual form), trigonal Te and trigonal Se.", "The MnSe₂ in the mixture lies 50 meV per atom below a measured form, which is in space group Pa-3 (COD 1010097)."]}, "run_times": {"relaxation_and_ground_state": ["The learned potential PET-OMat, first guess at the structure, which DFT may not use (12 atoms): 8 s on 4 vCPUs (AMD EPYC).", "r²SCAN+rVV10 single point (12 atoms, 48 k-points, spin-polarised): 20 s on 4 vCPUs (AMD EPYC).", "r²SCAN+rVV10 single point, 18 runs (spin-polarised, light settings): from 9 s (12 atoms, 180 k-points) to 46 s (48 atoms, 72 k-points) on 16 vCPUs, summing to 5.6 min.", "r²SCAN+rVV10 relaxation, 7 runs (spin-polarised): from 20 s (12 atoms, 144 k-points, 8 steps) to 98 s (48 atoms, 144 k-points, 4 steps) on 16 vCPUs (AMD EPYC), summing to 5.9 min.", "r²SCAN+rVV10 single point with band energies (12 atoms, 432 k-points, bands at 114 k-points, spin-polarised): 32 s on 16 vCPUs (AMD EPYC).", "r²SCAN+rVV10 single point with density of states (12 atoms, 80 k-points, 640-point k-mesh for the density of states, spin-polarised): 21 s on 16 vCPUs (AMD EPYC).", "r²SCAN+rVV10+SOC single point with density of states (12 atoms, 80 k-points, 640-point k-mesh for the density of states): 40 s on 16 vCPUs (AMD EPYC).", "Together these used 3.5 vCPU-hours."]}}